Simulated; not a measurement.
{"formula": "CaAuScTe3", "space_group": "Cmcm", "property": "electric field gradients and quadrupole couplings", "method": {"name": "r²SCAN+rVV10", "program": "dft", "known_error": "These runs use's own PAW data, which differ from the ground state's."}, "notes": ["The gradients are for atoms at rest. Vzz is the tensor's principal value of largest size. A coupling is the size of eQVzz/h, for the isotope's tabulated quadrupole moment Q (Stone, IAEA, INDC(NDS)-0833, 2021). A site's number counts its element's sites in the structure's order.", "Spin–orbit coupling is left out, which can move the gradients at and beside Au and Te. In our tests it moved some heavy elements' by next to nothing, and Bi's in Bi₂Se₃ by over half.", "The remaining notes are on the crystal's structure and ground state.", "The ground state's two gaps alone don't show whether spin–orbit coupling has inverted the bands.", "Without spin–orbit coupling, a narrow gap in r²SCAN+rVV10 of a compound of Sb, Te, Hg or Tl can be too wide as well as too narrow.", "With spin–orbit coupling a gap in r²SCAN+rVV10 is usually too narrow, unless the bands are inverted, so it needn't be nearer the real one than the gap without."], "caution": "Some of these results are doubtful; see the notes after them.", "values": {"sites": {"Ca": {"Vzz_1e21_V_per_m2": -0.81, "asymmetry": 0.47, "isotope": "43Ca", "quadrupole_coupling_size_MHz": 0.797, "highest_NQR_line_MHz": 0.167}, "Au": {"Vzz_1e21_V_per_m2": 8.48, "asymmetry": 0.47, "Vzz_axis": "along a", "isotope": "197Au", "quadrupole_coupling_size_MHz": 112, "highest_NQR_line_MHz": 58.1}, "Sc": {"Vzz_1e21_V_per_m2": 2.1, "asymmetry": 0.57, "isotope": "45Sc", "quadrupole_coupling_size_MHz": 11.1, "highest_NQR_line_MHz": 2.31}, "Te1": {"Vzz_1e21_V_per_m2": -12.4, "asymmetry": 0.84}, "Te2": {"Vzz_1e21_V_per_m2": 24.7, "asymmetry": 0.19}}}, "structure": {"cell": {"a": 4.172, "b": 14.094, "c": 11.117}, "sites": [["Ca", "4c", 0, 0.2247, 0.25], ["Au", "4c", 0, 0.5354, 0.25], ["Sc", "4a", 0, 0, 0], ["Te", "4c", 0, 0.9044, 0.25], ["Te", "8f", 0, 0.3573, 0.5488]], "relaxed_in": "r²SCAN+rVV10", "starting_structure": "a calculated one from the Open Quantum Materials Database"}, "ground_state": {"method": "r²SCAN+rVV10", "program": "dft", "energy_above_hull_meV_per_atom": 86, "magnetic_order": "none"}, "notes_on_the_results": {"notes": ["By Löwdin's projections in the DFT code, Au's d orbitals hold 9.75 electrons, and dxy + dx²−y² − (dxz + dyz)/2 − dz² is −0.01, with z along the axis of Vzz. These counts move charge from anions to cations, so they compare only between sites with like neighbours, and to about 0.03 electron. A positive imbalance makes Vzz more positive, but uneven p orbitals, which aren't counted, often outweigh it.", "The gradient at Au is less sure than the known error says. Those of linear gold(I) were 11 to 38% too small, and those of square-planar gold(III) up to 1.9 mm/s off, most of all where the measured one is near zero.", "Where the asymmetry is near 1, Vzz's sign and axis say little."]}, "run_times": {"this_property": ["r²SCAN+rVV10 single point with electric field gradients (12 atoms, 144 k-points): 54 s on 4 vCPUs (Intel Xeon).", "r²SCAN+rVV10 single point (12 atoms, 144 k-points): 74 s on 4 vCPUs (Intel Xeon).", "Together these used 8.5 vCPU-minutes."]}}